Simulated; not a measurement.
{"formula": "Mn2Sb3O5I3", "space_group": "P-1", "property": "band gap and magnetic moments under pressure", "method": {"name": "r²SCAN+U+rVV10 (U = 1.7 eV on Mn), from cells of slightly less and more volume with the shape and atoms relaxed, at 0 K", "program": "dft", "known_error": "In our tests of r²SCAN on nine mostly stiff crystals without moments, the gap's dE/d ln V was on average 1.0 eV from the measured one and its dE/dP 7 meV per GPa, though a soft crystal's error per GPa can be many times that, and those tests say nothing of a magnet's slopes."}, "notes": ["Its molecules, chains or layers are only weakly bound to one another, so the modulus, and any slope per GPa, is rough.", "The slopes leave out spin–orbit coupling, which can change them.", "The remaining notes are on the crystal's structure and ground state.", "In our tests on oxides of divalent Mn or Ni, the gap in r²SCAN with a U was mostly too narrow, by up to 1.8 eV.", "r²SCAN+U+rVV10 can choose the wrong magnetic order, or give one to a crystal that really has none."], "values": {"gap_slope_with_pressure_meV_per_GPa": -74.6, "gap_slope_with_log_volume_eV": 1.39, "least_direct_gap_slope_with_log_volume_eV": 1.44, "log_moment_slope_with_log_volume": 0.02, "hydrostatic_bulk_modulus_GPa": 18.6}, "structure": {"cell": {"a": 6.406, "b": 9.617, "c": 10.262, "alpha": 95.89, "beta": 107.2, "gamma": 92.39}, "sites": [["Mn", "2i", 0.2192, 0.417, 0.5002], ["Mn", "2i", 0.2493, 0.708, 0.7589], ["Sb", "2i", 0.2118, 0.434, 0.166], ["Sb", "2i", 0.2663, 0.7319, 0.4126], ["Sb", "2i", 0.2736, 0.1397, 0.2873], ["O", "2i", 0.0864, 0.3128, 0.2829], ["O", "2i", 0.1511, 0.6291, 0.5378], ["O", "2i", 0.356, 0.5413, 0.3545], ["O", "2i", 0.416, 0.2451, 0.4738], ["O", "2i", 0.4167, 0.2759, 0.1968], ["I", "2i", 0.1926, 0.8044, 0.0317], ["I", "2i", 0.2513, 0.4088, 0.8034], ["I", "2i", 0.2629, 0.9874, 0.6686]], "relaxed_in": "r²SCAN+U+rVV10 (U = 1.7 eV on Mn)", "starting_structure": "a calculated one from the Materials Project"}, "ground_state": {"method": "r²SCAN+U+rVV10", "program": "dft", "energy_above_hull_meV_per_atom": 0, "band_gap_eV": 2.08, "band_gap_with_spin_orbit_eV": 2.02, "magnetic_order": "antiferromagnetic"}, "notes_on_the_results": {"notes": ["With 2% less and more volume (steps of 0.02 in ln V), and the shape and atoms relaxed, in the same magnetic order, the pressure changes by +0.40 and −0.34 GPa, which is a bulk modulus of 18.6 GPa. Each 1% of volume changes a by 0.18%, b by 0.51% and c by 0.24%, and the angles too.", "The r²SCAN+U+rVV10 gap changes by −28 meV when squeezed and by +27 meV when stretched, so dE/d ln V is 1.39 eV and dE/dP is −74.6 meV per GPa.", "The least direct gap changes by −30 meV when squeezed and by +28 meV when stretched, so its dE/d ln V is 1.44 eV and its dE/dP is −77.7 meV per GPa.", "The integral of the spin density's size, which is 0.76 μB per atom, changes by −0.03% when squeezed and by +0.03% when stretched, so d ln m/d ln V is 0.02."]}, "run_times": {"this_property": ["r²SCAN+U+rVV10 relaxation in a fixed cell, 11 runs (26 atoms, 72 k-points, spin-polarised): from 96 s (3 steps) to 10 min (8 steps) on 16 vCPUs, summing to 67 min.", "r²SCAN+U+rVV10 single point with band energies, 3 runs (26 atoms, 72 k-points, bands at 39 k-points, spin-polarised): 62 s to 4.8 min each on 16 vCPUs, summing to 8.6 min.", "Together these used 20 vCPU-hours."]}}